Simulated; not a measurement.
{"formula": "KCu2HfBr8", "space_group": "P-1", "property": "Bader charges", "method": {"name": "r²SCAN+U+rVV10 (U = 3 eV on Cu), with Bader's analysis of the density", "program": "our DFT code", "known_error": "In our tests on over 100 crystals, our DFT code's and VASP's mean charges of an element differed by 0.01 e in the median, and by about 0.3 e at most, in perchlorates, where our DFT code's match a calculation with all the electrons."}, "notes": ["Sites are numbered by element in the order of the structure's list, and are given only where an element's atoms differ by 0.05 e or more.", "A Bader charge is not an oxidation state: in a salt it's usually smaller, and in an alloy it also counts how the atoms share the space.", "Our own script averages the atoms' charges, and gives any maximum of the density on a bond between two like atoms of a non-metal or metalloid to those atoms.", "The values leave out spin–orbit coupling.", "The remaining notes are on the crystal's structure and ground state.", "r²SCAN+U+rVV10 can choose the wrong magnetic order, or give one to a crystal that really has none."], "caution": "The crystal's structure or ground state is in some doubt; see the notes after the results.", "structure": {"cell": {"a": 6.465, "b": 6.82, "c": 8.835, "alpha": 69.79, "beta": 80.19, "gamma": 81.05}, "sites": [["K", "1a", 0, 0, 0], ["Cu", "2i", 0.5244, 0.4776, 0.1817], ["Hf", "1g", 0, 0.5, 0.5], ["Br", "2i", 0.0902, 0.5058, 0.7806], ["Br", "2i", 0.1442, 0.8554, 0.3545], ["Br", "2i", 0.3725, 0.2964, 0.4524], ["Br", "2i", 0.489, 0.7782, 0.9501]], "relaxed_in": "r²SCAN+U+rVV10 (U = 3 eV on Cu)", "starting_structure": "a calculated one from the Alexandria database"}, "values": {"mean_charges_e": {"K": 0.86, "Cu": 0.68, "Hf": 2.32, "Br": -0.57}, "charges_of_unlike_sites_e": {"Br1": -0.63, "Br2": -0.62, "Br3": -0.55, "Br4": -0.47}, "mean_basin_volumes_Å3": {"K": 22.7, "Cu": 14.9, "Hf": 12.5, "Br": 36.2}}, "ground_state": {"method": "r²SCAN+U+rVV10", "program": "our DFT code", "energy_above_hull_meV_per_atom": 50, "magnetic_order": "antiferromagnetic"}, "notes_on_the_results": {"notes": ["The remaining notes are on the crystal's structure and ground state.", "Where a spin is spread over several atoms, as here, the gap in r²SCAN+U+rVV10 was mostly from a tenth to nearly all of HSE06's in our tests."]}, "run_times": {"this_property": ["Our DFT code, r²SCAN+U+rVV10 single point with Bader charges (24 atoms, 140 k-points, spin-polarised): 3.3 min on 16 vCPUs (Intel Xeon)."]}}